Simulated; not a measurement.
{"formula": "GaP", "crystal": "GaP", "space_group": "F-43m", "property": "how much a point defect lowers the lattice thermal conductivity", "of": {"defect": "Zr on Ga's site", "site": "4a (0, 0, 0)", "charge": 1, "unpaired_electrons": 0, "guest's_distance_from_that_site_in_r²SCAN_Å": 0.0, "masses_amu": {"Zr": 91.2, "Ga": 69.7}, "1e20_per_cm3_as_percent_of_the_atoms": 0.2}, "series": ["Defects on Ga's site in GaP, at a charge of +1, as scatterers of heat", "Zr on Ga's site in GaP, at each charge, as a scatterer of heat", "Zr on Ga's site in different crystals, at a charge of +1, as a scatterer of heat"], "method": {"programs": "VASP 6.6.1 for the forces, phono3py 4.13 for three-phonon scattering and the Boltzmann equation, FourPhonon 1.3 for four-phonon scattering, and our own scripts for the sum over the three lowest branches, isotope scattering (by Tamura's formula), relaxations, force constants and T-matrix", "steps": ["The defect's spin and starting structure were taken from a separate search of ours in VASP, among several structures. By that search's energies in r²SCAN, set against HSE06's band edges, this is its stable charge for Fermi levels from 0 to 1.33 eV above the valence-band top, in a gap of 2.26 eV.", "It was relaxed in r²SCAN in supercells of 64 and 216 sites, and from r²SCAN's structure in HSE06 and in PBEsol in 64, each at that method's own lattice constants, in a uniform background charge. Since one k-point can distort a defect in the small supercell, r²SCAN relaxed it there with 4 symmetric ones, and the force that one alone then leaves was taken out of the other two methods' relaxations. Its distances and stretching constants are given for the large supercell in r²SCAN, and for the small one in the other two.", "In each of those, force constants were calculated for the guest and its first neighbours, and for any far-moved or spin-bearing atoms and their neighbours, by moves of ±0.02 Å, with symmetry used for equivalent atoms. In r²SCAN's small supercell that was done for the nearest 17 atoms, out to about the second neighbours, and every method takes the outer ones' part from there. HSE06 and PBEsol take the change from the small supercell to the large one from r²SCAN. Further out, to about 11 Å, the change in the force constants comes from the defect's strain and the pure crystal's third-order constants.", "Each phonon's rate of scattering is the T-matrix's, which holds to all orders for one defect in an endless crystal (after Mingo and others, 2010). It's averaged over the defect's orientations, multiplied by the concentration, and added to the phonon's other rates. A rate that is given for a frequency is a weighted mean over the phonons within about 12% of it, each scaled to it as the fourth power (or within about 20% and as the square, for the pure crystal's). So near a sharp resonance it can be far from the rate at that very frequency. Mass and bonds interfere, so their separate parts don't add up to the whole. A resonance here is a frequency at which one scattering channel's phase shift rises through an odd multiple of π/2, where that channel scatters as strongly as it can. It may be sharp or very broad, and is counted only if the shift goes on by at least 0.1π before it falls back. The shifts are found with the crystal's spectrum smoothed over about 0.2% of its highest frequency, so a resonance that needs a sharper feature of that spectrum, such as a flat band's edge, isn't counted. In 200 tests on coarser grids of frequencies and wavevectors, 96% gave the same result within 3%. In the others the lowest resonance moved by up to 60%, or was found on only one grid.", "The pure crystal was relaxed in each method, at 0 K and with no thermal expansion. HSE06's was relaxed in r²SCAN with the hybrid's change in the forces and stress added, as found in a supercell of 64 atoms.", "Its harmonic force constants come from moving each atom by ±0.02 Å, in r²SCAN in a supercell of 216 atoms. HSE06's and PBEsol's are those, plus the method's own difference from r²SCAN in 64 atoms. Each supercell has one k-point, away from Γ, and a cutoff of 420 eV. The host's Ga has its d shell in the PAW core. The dipoles' long-range part has VASP's Born charges in PBEsol, and the electronic permittivity in r²SCAN from our DFT code. It's multiplied by 1.02 in HSE06 and 0.89 in PBEsol, as fitted to their distant force constants.", "Its third- and fourth-order constants were fitted to the forces in small, randomly shaken supercells, in r²SCAN and in PBEsol. HSE06 has no fit of its own. It takes r²SCAN's, with the third order multiplied by 1.01, the ratio of the two methods' cubic forces in one shaken supercell.", "The conductivity is the lattice's alone, with three-phonon, four-phonon and natural isotope scattering, and is a mean over directions unless one is named. Relaxation times were summed over a mesh of 29,791 wavevectors, except in the three lowest branches, which our own script summed over 6,000 distinct ones that crowd towards Γ. There the three- and four-phonon rates are interpolated, with the three-phonon ones near Γ calculated on meshes two and four times as fine. For longer waves than were calculated, both are taken to fall as the square of the frequency. What the full solution of the Boltzmann equation adds to the relaxation times' result was taken from a mesh of 9,261 wavevectors, and the tunnelling between branches was added."], "known_error": "This method missed our pass mark against measurements at 300 K. For 11 impurities that give few free carriers, r²SCAN's added thermal resistivity is typically off by a factor of 1.6, either way, where the mark was 1.5. The worst three are off by 2.5 to 3, and the conductivity itself typically by 22%. Of 21 pairs of their samples that differ clearly, 15 are in the right order. A twelfth impurity gave no result. It's much worse for dopants that give free carriers. For five in Si, 3C-SiC and GaN, the measured added resistivity is typically four times r²SCAN's, and can be far more, probably because the carriers' own scattering is left out. So these values aren't those of a crystal with that many free carriers. The change in the force constants is cut off beyond the nearest atoms, in every method alike. Against r²SCAN's own forces for a frozen sound wave, on ten dopants, that put the bonds' part of the scattering off by about 10% in the middle of the acoustic band, and by a typical factor of 1.5 (2.7 at worst) at the lowest frequencies tested, either way. Against published calculations of 12 defects, r²SCAN's added resistivity is within 40% for nine. For three shallow dopants it's about two to four times smaller than theirs, which we haven't explained."}, "results": {"r²SCAN": {"mean_conductivity_at_300_K_without_free_carriers_W_per_m_K": {"pure": 103, "1e17 per cm³": 102, "1e18 per cm³": 97.6, "1e19 per cm³": 74.3, "1e20 per cm³": 38.5, "1e21 per cm³": 16.3}, "defects_per_cm3_that_lower_it_by": {"a tenth": 2.3e+18, "half": 4.1e+19}, "with_1e20_defects_per_cm3": {"fall_at_300_K_percent": 63, "added_thermal_resistivity_at_300_K_m_K_per_kW": 16, "conductivity_at_300_K_with_part_of_the_scattering_W_per_m_K": {"the change of mass alone": 86.7, "the change of the bonds alone": 41.0}, "other_conductivities_W_per_m_K": {"at 200 K": {"pure": 173, "with_defects": 55.1}, "at 400 K": {"pure": 71.1, "with_defects": 30.3}, "at 600 K": {"pure": 42.1, "with_defects": 21.7}, "with boundaries that limit free paths to 20 nm, at 300 K": {"pure": 8.03, "with_defects": 6.01}, "with boundaries that limit free paths to 100 nm, at 300 K": {"pure": 22.3, "with_defects": 12.4}, "with boundaries that limit free paths to 1000 nm, at 300 K": {"pure": 58.9, "with_defects": 22.7}}, "below_which_half_of_the_heat_is_carried_by_relaxation_times_at_300_K": {"frequency_THz": {"pure": 2.1}, "free_path_nm": {"pure": 770}}, "mean_scattering_rates_of_phonons_at_300_K_per_ns": {"0.5 THz": {"by_the_defects": 0.035, "by_their_mass_alone": 0.00088, "by_their_bonds_alone": 0.034, "in_the_pure_crystal": 0.77}, "1 THz": {"by_the_defects": 0.66, "by_their_mass_alone": 0.017, "by_their_bonds_alone": 0.63, "in_the_pure_crystal": 5.0}, "1.5 THz": {"by_the_defects": 4.7, "by_their_mass_alone": 0.12, "by_their_bonds_alone": 4.3, "in_the_pure_crystal": 3.6}, "2 THz": {"by_the_defects": 33, "by_their_mass_alone": 0.66, "by_their_bonds_alone": 23, "in_the_pure_crystal": 3.9}, "3 THz": {"by_the_defects": 82, "by_their_mass_alone": 9.6, "by_their_bonds_alone": 76, "in_the_pure_crystal": 28}, "4 THz": {"by_the_defects": 41, "by_their_mass_alone": 5.8, "by_their_bonds_alone": 36, "in_the_pure_crystal": 160}}}, "lowest_resonance": "none up to 4.2 THz, below which over 90% of the pure crystal's heat is carried", "the_guest's_neighbours": [{"to": "4 P", "distance_Å": 2.51, "stretching_constant_eV_per_Å2": 9.1}], "Ga's_neighbours_in_the_pure_crystal": [{"to": "4 P", "distance_Å": 2.37, "stretching_constant_eV_per_Å2": 6.4}], "principal_stiffnesses_against_moving_that_atom_alone_eV_per_Å2": {"Zr": [14.2, 14.2, 14.2], "Ga in the pure crystal": [10.9, 10.9, 10.9]}}, "HSE06": {"mean_conductivity_at_300_K_without_free_carriers_W_per_m_K": {"pure": 113, "1e17 per cm³": 112, "1e18 per cm³": 107, "1e19 per cm³": 79.6, "1e20 per cm³": 40.7, "1e21 per cm³": 17.1}, "defects_per_cm3_that_lower_it_by": {"a tenth": 2e+18, "half": 3.6e+19}, "with_1e20_defects_per_cm3": {"fall_at_300_K_percent": 64, "added_thermal_resistivity_at_300_K_m_K_per_kW": 16, "conductivity_at_300_K_with_part_of_the_scattering_W_per_m_K": {"the change of mass alone": 94.3, "the change of the bonds alone": 43.3}, "other_conductivities_W_per_m_K": {"at 200 K": {"pure": 189, "with_defects": 58.1}, "at 400 K": {"pure": 78.3, "with_defects": 32.2}, "at 600 K": {"pure": 46.7, "with_defects": 23.1}, "with boundaries that limit free paths to 20 nm, at 300 K": {"pure": 8.41, "with_defects": 6.23}, "with boundaries that limit free paths to 100 nm, at 300 K": {"pure": 23.6, "with_defects": 12.9}, "with boundaries that limit free paths to 1000 nm, at 300 K": {"pure": 63.2, "with_defects": 23.7}}, "below_which_half_of_the_heat_is_carried_by_relaxation_times_at_300_K": {"frequency_THz": {"pure": 2.1}, "free_path_nm": {"pure": 840}}, "mean_scattering_rates_of_phonons_at_300_K_per_ns": {"0.5 THz": {"by_the_defects": 0.035, "by_their_mass_alone": 0.00086, "by_their_bonds_alone": 0.034, "in_the_pure_crystal": 0.75}, "1 THz": {"by_the_defects": 0.66, "by_their_mass_alone": 0.016, "by_their_bonds_alone": 0.63, "in_the_pure_crystal": 4.4}, "1.5 THz": {"by_the_defects": 4.7, "by_their_mass_alone": 0.11, "by_their_bonds_alone": 4.2, "in_the_pure_crystal": 3.4}, "2 THz": {"by_the_defects": 33, "by_their_mass_alone": 0.61, "by_their_bonds_alone": 22, "in_the_pure_crystal": 3.5}, "3 THz": {"by_the_defects": 86, "by_their_mass_alone": 9.5, "by_their_bonds_alone": 81, "in_the_pure_crystal": 24}, "4 THz": {"by_the_defects": 42, "by_their_mass_alone": 5.8, "by_their_bonds_alone": 37, "in_the_pure_crystal": 120}}}, "lowest_resonance": "none up to 4.2 THz, below which over 90% of the pure crystal's heat is carried", "the_guest's_neighbours": [{"to": "4 P", "distance_Å": 2.51, "stretching_constant_eV_per_Å2": 9.2}], "Ga's_neighbours_in_the_pure_crystal": [{"to": "4 P", "distance_Å": 2.37, "stretching_constant_eV_per_Å2": 6.7}], "principal_stiffnesses_against_moving_that_atom_alone_eV_per_Å2": {"Zr": [14.3, 14.3, 14.3], "Ga in the pure crystal": [11.3, 11.3, 11.3]}}, "PBEsol": {"mean_conductivity_at_300_K_without_free_carriers_W_per_m_K": {"pure": 98.3, "1e17 per cm³": 97.5, "1e18 per cm³": 91.5, "1e19 per cm³": 67.1, "1e20 per cm³": 35.1, "1e21 per cm³": 15.1}, "defects_per_cm3_that_lower_it_by": {"a tenth": 1.6e+18, "half": 3.4e+19}, "with_1e20_defects_per_cm3": {"fall_at_300_K_percent": 64, "added_thermal_resistivity_at_300_K_m_K_per_kW": 18, "conductivity_at_300_K_with_part_of_the_scattering_W_per_m_K": {"the change of mass alone": 82.3, "the change of the bonds alone": 36.7}, "other_conductivities_W_per_m_K": {"at 200 K": {"pure": 168, "with_defects": 50.2}, "at 400 K": {"pure": 66.4, "with_defects": 27.6}, "at 600 K": {"pure": 38.3, "with_defects": 19.6}, "with boundaries that limit free paths to 20 nm, at 300 K": {"pure": 8.13, "with_defects": 5.9}, "with boundaries that limit free paths to 100 nm, at 300 K": {"pure": 22.0, "with_defects": 11.6}, "with boundaries that limit free paths to 1000 nm, at 300 K": {"pure": 56.3, "with_defects": 20.3}}, "below_which_half_of_the_heat_is_carried_by_relaxation_times_at_300_K": {"frequency_THz": {"pure": 2.0}, "free_path_nm": {"pure": 760}}, "mean_scattering_rates_of_phonons_at_300_K_per_ns": {"0.5 THz": {"by_the_defects": 0.056, "by_their_mass_alone": 0.0011, "by_their_bonds_alone": 0.054, "in_the_pure_crystal": 0.88}, "1 THz": {"by_the_defects": 1.1, "by_their_mass_alone": 0.021, "by_their_bonds_alone": 1.1, "in_the_pure_crystal": 3.4}, "1.5 THz": {"by_the_defects": 9.5, "by_their_mass_alone": 0.16, "by_their_bonds_alone": 8.5, "in_the_pure_crystal": 3.5}, "2 THz": {"by_the_defects": 100, "by_their_mass_alone": 1.1, "by_their_bonds_alone": 60, "in_the_pure_crystal": 5.6}, "3 THz": {"by_the_defects": 66, "by_their_mass_alone": 8.5, "by_their_bonds_alone": 63, "in_the_pure_crystal": 32}, "4 THz": {"by_the_defects": 44, "by_their_mass_alone": 6.0, "by_their_bonds_alone": 40, "in_the_pure_crystal": 110}}}, "lowest_resonance": "none up to 4 THz, below which over 90% of the pure crystal's heat is carried", "the_guest's_neighbours": [{"to": "4 P", "distance_Å": 2.5, "stretching_constant_eV_per_Å2": 9.0}], "Ga's_neighbours_in_the_pure_crystal": [{"to": "4 P", "distance_Å": 2.37, "stretching_constant_eV_per_Å2": 6.5}], "principal_stiffnesses_against_moving_that_atom_alone_eV_per_Å2": {"Zr": [13.7, 13.7, 13.7], "Ga in the pure crystal": [10.6, 10.6, 10.6]}}}, "agreement": "At 300 K, 1e20 of these defects per cm³ lower the mean conductivity by 63% in r²SCAN, 64% in HSE06 and 64% in PBEsol. So the methods agree closely on the added resistivity, whose largest value is 1.16 times the smallest. Beside that of the Ga that it replaces, the guest's mean stiffness is 30% higher in r²SCAN, 26% higher in HSE06 and 29% higher in PBEsol. In every method the change of the bonds alone scatters more than that of mass. None of them has a resonance in the range that was searched.", "structure": {"host": {"cell_in_Å": {"r²SCAN": {"a": 5.467}, "HSE06": {"a": 5.463}, "PBEsol": {"a": 5.474}}, "sites_in_r²SCAN": [["Ga", "4a", 0.0, 0.0, 0.0], ["P", "4c", 0.25, 0.25, 0.25]], "starting_structure": "a measured one from the Crystallography Open Database"}, "the_guest's_place_in_r²SCAN_as_fractions_of_the_cell": [0.0, 0.0, 0.0], "nearby_atoms_in_r²SCAN_in_Å_from_the_guest_with_x_along_a_and_y_in_the_plane_of_a_and_b": [["Zr", 0.0, 0.0, 0.0], ["P", 1.45, 1.45, 1.45], ["P", -1.45, -1.45, 1.45], ["P", -1.45, 1.45, -1.45], ["P", 1.45, -1.45, -1.45], ["Ga", 2.78, 2.78, -0.02], ["Ga", -2.78, -2.78, -0.02], ["Ga", -2.78, -0.02, -2.78], ["Ga", 0.02, 2.78, -2.78], ["Ga", 2.78, -0.02, 2.78], ["Ga", 0.02, -2.78, 2.78], ["Ga", 2.78, -2.78, 0.02], ["Ga", -0.02, -2.78, -2.78], ["Ga", 2.78, 0.02, -2.78], ["Ga", -2.78, 2.78, 0.02], ["Ga", -2.78, 0.02, 2.78], ["Ga", -0.02, 2.78, 2.78]]}, "notes": {"on all the methods": ["These values are for this defect alone, spread at random, with no clusters or precipitates. The higher concentrations may be far more than the crystal can dissolve.", "A charged defect comes with free carriers or with other defects that balance its charge, and their own scattering is left out, as is any heat that carriers conduct. For a shallow dopant, the free carriers can scatter more than the dopant does.", "The charge's pull on the ions is included only within the supercell. In 16 tests in r²SCAN, carrying it on to 11 Å by Coulomb's law typically raised the added resistivity by about 10% (from −4 to +21%), so it's probably a little low here, unless other charges screen that pull. The rates at the lowest frequencies typically rose by half, and at most nearly threefold, while some others fell. In 56 more tests it moved the lowest resonance by over 10% in about a tenth, and at most by a factor of two.", "Spin–orbit coupling is left out.", "In r²SCAN, the added resistivity at 1e20 per cm³ changes by 0.1% without the finest mesh of wavevectors, by relaxation times, and by 3.1% if the second neighbours' own force constants come from the strain alone.", "In the small supercell, one k-point leaves a force of up to 0.16 eV/Å in r²SCAN on the structure that was relaxed with several. So the defect feels its periodic images strongly there, and the other methods' differences from r²SCAN are less sure.", "The pure crystal's own force constants and scattering rates were calculated once beforehand, in 113 core-hours, which the runs below leave out.", "VASP prints its BRMIX warning once in a charged cell's first, rough run, since that starts from neutral atoms' density. That one is harmless."], "on r²SCAN": ["Left free, it lost some of the symmetry of r²SCAN's structure in the small supercell, but gained under 1 meV by that. The single k-point lacks that symmetry too and is the likely cause, so it was relaxed again with the symmetry held, and that is the structure used."], "on PBEsol": ["Left free, it lost some of the symmetry of r²SCAN's structure in the small supercell, but gained under 1 meV by that. The single k-point lacks that symmetry too and is the likely cause, so it was relaxed again with the symmetry held, and that is the structure used."]}, "run_times": ["r²SCAN relaxation in VASP, 3 runs (64 to 216 atoms): 451 to 647 s each on 32 vCPUs (AMD EPYC, Intel Xeon).", "r²SCAN relaxation in VASP (64 atoms): 62 s on 16 vCPUs (AMD EPYC).", "r²SCAN force constants in VASP (64 atoms): 678 s on 16 vCPUs (AMD EPYC).", "the change in the force constants, and the supercell's stability, 4 runs: 2 s each on 4 vCPUs (AMD EPYC, Intel Xeon).", "r²SCAN force constants in VASP, 2 runs (216 atoms): 1,138 to 1,162 s each on 32 vCPUs (AMD EPYC).", "the T-matrix, and the Boltzmann equation in phono3py, 3 runs: 289 to 441 s each on 16 vCPUs (AMD EPYC).", "the scattering's phase shifts, for any resonances, 3 runs: 92 to 114 s each on 16 vCPUs (AMD EPYC).", "HSE06 relaxation in VASP (64 atoms): 314 s on 16 vCPUs (Intel Xeon).", "HSE06 force constants in VASP (64 atoms): 1,239 s on 16 vCPUs (AMD EPYC).", "PBEsol relaxation in VASP, 2 runs (64 atoms): 67 to 80 s each on 16 vCPUs (AMD EPYC, Intel Xeon).", "PBEsol force constants in VASP (64 atoms): 437 s on 16 vCPUs (AMD EPYC)."]}